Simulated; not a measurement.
{"formula": "HfTi2ZnN", "space_group": "P4/mmm", "property": "optical response and colour of a metal", "method": {"name": "r²SCAN", "program": "dft", "known_error": "In our tests on 21 metals, its reflectance near 633 nm missed the measured one by 4 percentage points in the median, but by 19 to 28 in copper, TiN and AuAl₂, and in an earlier test by 38 in VN."}, "notes": ["The spectrum is that of independent particles, without local fields or spin–orbit coupling. The free electrons' damping isn't calculated, but taken as 0.1 eV. The transitions between bands are smeared by 0.1 eV, and their lifetimes, which would smooth peaks and dips, are left out.", "A reflectance is a flat surface's at normal incidence, and the colour is that of its mirror reflection in daylight. They and ε are means over polarisations. The film is free-standing and has that mean ε, and the sunlight is AM1.5G. The sphere is far smaller than the wavelength, and a value for a range is a mean over photon energy.", "These are the figures of the magnetic order that is given, and can change much with that order. The plasma energy and colour can be far off if the moments are false.", "The lowest plasmon is taken as the first energy at which ε₁ rises through zero with an ε₂ under 2, or under 5 if that zero is sharp. The strongest peak of energy loss can lie far higher. Over 8 eV ε₁ often grazes zero, so the plasmon can be many eV wide, and another zero could have counted. Its energy hasn't been tested against measurement."], "caution": "The crystal's structure or ground state is in some doubt; see the notes after the results.", "values": {"unscreened_plasma_energy_of_free_electrons_eV": 3.15, "polarisation_of_plasmon_and_onset": "none, as they are those of the mean ε", "lowest_plasmon_eV": 15.47, "interband_onset_eV": null, "reflectance_percent": {"450 nm": 54, "550 nm": 51, "633 nm": 51, "650 nm": 51}, "permittivity_at_633_nm": {"ε1": 7.3, "ε2": 21}, "interband_ε2": {"0.5 eV": 30, "0.75 eV": 22, "1 eV": 21, "1.25 eV": 21, "1.5 eV": 22, "2 eV": 21, "3 eV": 16, "5 eV": 6.4}, "colour_CIELAB": {"L*": 77, "a*": 1, "b*": -3, "C*": 3}, "sunlight_absorbed_by_an_opaque_piece_percent": 48, "daylight_through_a_10_nm_film_percent": 21, "width_of_hyperbolic_range_eV": 0.0, "absorption_of_a_small_sphere_in_water_um2_per_um3": {"400 to 700 nm": 12, "700 to 1350 nm": 4.8}, "mean_interband_ε2_from_800_to_2500_nm": 22}, "structure": {"cell": {"a": 4.086, "c": 4.4}, "sites": [["Hf", "1a", 0, 0, 0], ["Ti", "2e", 0, 0.5, 0.5], ["Zn", "1c", 0.5, 0.5, 0], ["N", "1b", 0, 0, 0.5]], "relaxed_in": "r²SCAN", "starting_structure": "a calculated one from the Alexandria database"}, "ground_state": {"method": "r²SCAN", "program": "dft", "energy_above_hull_meV_per_atom": 67, "magnetic_order": "ferromagnetic", "kind_of_order_is_decided_in_this_method": false}, "notes_on_the_results": {"notes": ["The free electrons' plasma energy is 3.15 eV (3.1 across c and 3.2 along c). The mean ε₁ first rises through zero at 0.68 eV, but with an ε₂ of 26 that is too damped to count as a plasmon. The lowest zero that is sharp, or has little loss, is the plasmon at 15.47 eV.", "Up to 8 eV, the mean ε₂ of the transitions between bands has a local peak of 8.8 at 5.6 eV. It is already over 1 at 0.3 eV, the lowest energy that is looked at, so no onset is given. A clear window, in which it stays under 1 just above the plasmon, is looked for only where the plasmon lies under 5 eV.", "Between 0.5 and 5 eV, a small sphere of it in water absorbs with its most prominent peak at 4.44 eV, where its cross-section for each volume is 64 μm² per μm³ and ε is −1.0 + 5.8i for the polarisation that absorbs most. The sphere's plasmon needs ε₁ near −3.5 and a small ε₂.", "From 4.59 eV to 5.61 eV, ε₁ is negative for one polarisation and positive for another, and that is the widest of several such stretches. But to count as hyperbolic it has to be larger in size than ε₂ in both, and no such range is 0.05 eV wide. Within that stretch it comes nearest at 4.92 eV, where ε is 2.7 + 5.8i across c and −1.2 + 7.0i along c.", "The remaining notes are on the crystal's structure and ground state.", "The magnetic order is undecided, since the lowest states are too close to rank with confidence. DFT often gives a metal weak moments that the real one lacks, so this one's may not be real."]}, "run_times": {"this_property": ["r²SCAN single point with independent-particle optics (5 atoms, 1,152 k-points, 288-point k-mesh for the optics, 74 bands, k·p interpolation between the k-points, spin-polarised): 63 s on 4 vCPUs (AMD EPYC)."]}}